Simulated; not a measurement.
{"material": "Fd-3m YIr₂(111) on I4/mmm WSi₂(110)", "family": "joints between two conductors", "design": {"substrate": "WSi2", "film": "YIr2", "fit": 1}, "method": "One abrupt interface between two stoichiometric slabs in vacuum, at 0 K, with the film strained to the substrate. Indices are on the axes of each space group's standard setting. Each crystal was relaxed beforehand in r²SCAN+rVV10 in VASP. The learned potential PET-MAD ranked its faces and endings, and with D3 chose the arrangement, and but for magnetic metals and some other magnets set the film's thinning and inner displacements and each slab's far face, which DFT holds as they are. r²SCAN+rVV10 in our DFT code (PAW, 480 eV, dipole correction) relaxed up to 6 Å on each side of the interface, and the same atoms of each slab alone, for up to three pairs of endings. The values are those of the pair with the highest work of separation less the cost of its two cuts, which is the potential's less what the bare slabs gain in DFT.", "check_against_measurements": {"summary": "The works were compared with published values for 30 pairs. The 6 pairs of solid elements, whose values rest on estimated surface energies, were 0.27 J/m² off (root mean square), but the 24 of a metal on a carbide, nitride or boride, mostly measured as liquid drops and then raised by 28% (the median by which the solid metals' calculated surface energies exceed their liquids' measured surface tensions), were 1.3 J/m² too high on average, and their differences hardly beat predicting none (1.15 against 1.26 J/m²). The work functions of 41 faces, nearly all of elements, were 0.31 eV off, and 0.11 eV too low on average. Works between other compounds, and the distance, are unchecked. About a fifth of the library was added after this comparison: most of its magnets, ordered alloys and semimetals, every crystal of over 24 atoms, and those with Pr, Nd or a noble gas.", "properties": {"work of separation": {"bar": "missed, with an error in a change of 1.18 J/m², against a bar of 0.45 and 1.44 for predicting no change", "least_change_taken_as_resolved": "1.45 J/m²"}, "contact potential": {"bar": "missed, with an error in a change of 0.41 eV, against a bar of 0.30 and 0.82 for predicting no change", "least_change_taken_as_resolved": "0.45 eV"}}}, "warnings": ["Nothing tests how far the two crystals would react in time, or whether this interface could be grown. Other faces, endings or oxygen contents can give very different values."], "substrate": {"formula": "WSi2", "space_group": "I4/mmm", "lattice_lengths_A": [3.204, 3.204, 7.795], "face": "(110)", "cells_in_the_ending": 1, "outer_planes_before_relaxing": "WSi₂, WSi₂ at 2.3 Å", "on_the_relaxed_bare_face": "each element's outermost atom lies at a depth of 0.0 Å for Si and 0.1 Å for W", "bare_work_function_eV": 4.33}, "film": {"formula": "YIr2", "space_group": "Fd-3m", "lattice_lengths_A": [7.514, 7.514, 7.514], "face": "(111)", "cells_in_the_ending": 1, "outer_planes_before_relaxing": "Ir, Y at 0.5 Å, Ir₃ at 2.2 Å", "on_the_relaxed_bare_face": "each element's outermost atom lies at a depth of 0.0 Å for Ir and 0.4 Å for Y", "note": "The lattice lengths are the unstrained crystal's, and the bare levels the strained film's.", "bare_work_function_eV": 3.57}, "fit": "3 cells of YIr₂(111) on 4 of WSi₂(110), with [11-2] along [1-11], in 70.6 Å² and 126 atoms; the film is strained by −1.5% and −2.2% in the plane and +1.8% along its normal", "values": {"work_of_separation_J_per_m2": 3.98, "shortest_distance_across_A": 2.38, "contact_potential_eV": -0.76}, "standard_errors": {}, "definitions": {"work_of_separation_J_per_m2": "The energy to part the interface into two relaxed slabs, with the film still strained.", "shortest_distance_across_A": "The shortest distance between an atom of the substrate and one of the film.", "contact_potential_eV": "The film's work function less the substrate's, on the bare faces that join."}, "search": ["the learned potential PET-MAD, with D3's dispersion, relaxed 30 placings of 3 pairs of endings, and has a work of separation of 4.05 J/m² for this one", "WSi₂ ends, before relaxing and in one cell of its face, in WSi₂, WSi₂ at 2.3 Å", "YIr₂ ends, before relaxing and in one cell of its face, in Ir, Y at 0.5 Å, Ir₃ at 2.2 Å"], "other_endings": ["in the same DFT with YIr₂ ending in Y, Ir at 0.5 Å, Y at 1.1 Å, Ir₃ at 2.7 Å, which ranks 0.63 J/m² behind: contact potential −0.51 eV and work of separation 3.53 J/m², with a bare work function of 3.82 eV for YIr₂ and Ir–Si nearest across (its joined cell's furthest atom, of Y, moved 0.46 Å)"], "bonding": "shortest distance across 2.38 Å (Ir–Si, the film's atom first); contacts within 1.17 times their covalent radii and 0.7 Å of both atoms' shortest: Ir–Si 8.5 per nm² at 2.38–2.44 Å, Ir–W 4.2 per nm² at 2.66–2.74 Å, Y–Si 8.5 per nm² at 2.93–2.98 Å, Y–W 4.2 per nm² at 3.07–3.15 Å", "structure": {"cell_A": [[9.016, 0.0, 0.0], [-4.463, 7.834, 0.0], [0.0, 0.0, 40.32]], "symbols": "W Si Si W Si Si W Si Si W Si Si W Si Si W Si Si W Si Si W Si Si W Si Si W Si Si W Si Si W Si Si W Si Si W Si Si W Si Si W Si Si W Si Si W Si Si W Si Si W Si Si W Si Si W Si Si W Si Si W Si Si Y Ir Ir Ir Y Ir Y Ir Ir Ir Y Ir Y Ir Ir Ir Y Ir Y Ir Ir Ir Y Ir Y Ir Ir Ir Y Ir Y Ir Ir Ir Y Ir Y Ir Ir Ir Y Ir Y Ir Ir Ir Y Ir Y Ir Ir Ir Y Ir", "substrate_atoms": 72, "positions_from_the_learned_potential_A": [[1.14, 1.96, 7.45], [-1.13, 3.28, 7.29], [3.41, 0.64, 7.29], [4.51, 0.0, 9.64], [2.26, 1.31, 9.57], [0.02, 2.61, 9.57], [1.14, 1.96, 11.85], [-1.12, 3.27, 11.85], [3.39, 0.65, 11.85], [0.04, 7.83, 14.09], [2.25, 1.31, 14.09], [0.02, 2.6, 14.09], [1.14, 1.95, 16.34], [-1.11, 3.26, 16.33], [3.39, 0.65, 16.33], [0.01, 0.01, 18.7], [2.3, 1.31, 18.6], [0.0, 2.64, 18.6], [-1.09, 5.88, 7.45], [-3.37, 7.2, 7.29], [1.18, 4.56, 7.29], [2.28, 3.92, 9.64], [0.03, 5.22, 9.57], [-2.21, 6.53, 9.57], [-1.09, 5.88, 11.85], [-3.35, 7.19, 11.85], [1.16, 4.57, 11.85], [2.28, 3.91, 14.1], [0.02, 5.23, 14.09], [-2.22, 6.53, 14.1], [-1.11, 5.88, 16.31], [-3.36, 7.19, 16.43], [1.15, 4.57, 16.34], [-2.23, 3.93, 18.47], [0.01, 5.23, 18.61], [-2.14, 6.59, 18.61], [5.65, 1.96, 7.45], [3.37, 3.28, 7.29], [7.92, 0.64, 7.29], [0.0, 0.0, 9.64], [6.77, 1.31, 9.57], [4.52, 2.61, 9.57], [5.65, 1.96, 11.85], [3.39, 3.27, 11.85], [7.9, 0.65, 11.85], [0.0, 0.0, 14.1], [6.77, 1.3, 14.1], [4.53, 2.6, 14.09], [5.66, 1.95, 16.31], [3.41, 3.26, 16.34], [7.92, 0.63, 16.43], [4.53, 0.0, 18.48], [6.79, 1.4, 18.61], [4.55, 2.6, 18.62], [3.42, 5.88, 7.45], [1.14, 7.2, 7.29], [5.69, 4.56, 7.29], [-2.23, 3.92, 9.64], [4.54, 5.22, 9.57], [2.29, 6.53, 9.57], [3.42, 5.88, 11.85], [1.16, 7.19, 11.85], [5.67, 4.57, 11.85], [6.78, 3.91, 14.09], [4.53, 5.23, 14.1], [2.3, 6.52, 14.1], [3.42, 5.88, 16.33], [1.17, 7.17, 16.35], [5.66, 4.57, 16.35], [2.28, 3.91, 18.47], [4.48, 5.16, 18.62], [2.27, 6.44, 18.62], [0.04, 0.06, 33.03], [-2.21, 4.0, 31.59], [0.08, 2.67, 31.58], [6.79, 1.35, 31.59], [0.03, 0.06, 29.86], [-1.46, 2.68, 29.43], [1.55, 2.67, 28.82], [-0.72, 1.37, 27.21], [1.53, 0.06, 27.2], [-0.7, 3.97, 27.2], [1.55, 2.68, 25.52], [0.02, 0.06, 25.05], [-1.47, 2.69, 24.44], [-3.71, 6.6, 22.87], [7.56, 0.06, 22.88], [0.78, 1.35, 22.9], [-1.47, 2.69, 21.16], [1.46, 2.52, 20.58], [4.56, 2.67, 33.03], [2.31, 6.61, 31.59], [4.6, 5.28, 31.58], [2.3, 3.96, 31.59], [4.56, 2.67, 29.86], [3.07, 5.29, 29.43], [-2.94, 5.28, 28.82], [3.81, 3.98, 27.21], [6.05, 2.67, 27.2], [3.82, 6.59, 27.2], [-2.94, 5.29, 25.52], [4.56, 2.67, 24.99], [3.05, 5.27, 24.46], [5.3, 1.37, 22.73], [3.05, 2.65, 22.78], [5.31, 3.99, 22.8], [3.05, 5.26, 21.2], [-3.05, 5.48, 20.53], [0.07, 5.28, 33.03], [2.28, 1.39, 31.59], [4.57, 0.06, 31.58], [-2.19, 6.57, 31.59], [0.06, 5.29, 29.86], [3.04, 0.06, 29.43], [6.04, 0.06, 28.82], [-0.69, 6.59, 27.21], [1.56, 5.28, 27.2], [3.79, 1.36, 27.2], [6.04, 0.07, 25.52], [0.05, 5.29, 24.98], [3.05, 0.06, 24.44], [0.78, 3.97, 22.76], [-1.44, 5.29, 22.74], [0.83, 6.59, 22.8], [3.05, 0.06, 21.17], [6.25, 0.06, 20.53]], "relaxed_positions_A": [[1.14, 1.96, 7.45], [-1.13, 3.28, 7.29], [3.41, 0.64, 7.29], [4.51, 0.0, 9.64], [2.26, 1.31, 9.57], [0.02, 2.61, 9.57], [1.14, 1.96, 11.85], [-1.12, 3.27, 11.85], [3.39, 0.65, 11.85], [0.04, 7.84, 14.11], [2.25, 1.31, 14.1], [0.02, 2.6, 14.1], [1.13, 1.95, 16.36], [-1.1, 3.27, 16.36], [3.38, 0.67, 16.36], [0.02, 0.03, 18.73], [2.28, 1.34, 18.66], [0.03, 2.65, 18.66], [-1.09, 5.88, 7.45], [-3.37, 7.2, 7.29], [1.18, 4.56, 7.29], [2.28, 3.92, 9.64], [0.03, 5.22, 9.57], [-2.21, 6.53, 9.57], [-1.09, 5.88, 11.85], [-3.35, 7.19, 11.85], [1.16, 4.57, 11.85], [2.28, 3.92, 14.11], [0.02, 5.23, 14.1], [-2.22, 6.53, 14.12], [-1.11, 5.89, 16.36], [-3.36, 7.2, 16.46], [1.16, 4.57, 16.36], [-2.24, 3.95, 18.53], [0.02, 5.25, 18.63], [-2.12, 6.63, 18.65], [5.65, 1.96, 7.45], [3.37, 3.28, 7.29], [7.92, 0.64, 7.29], [0.0, 0.0, 9.64], [6.77, 1.31, 9.57], [4.52, 2.61, 9.57], [5.65, 1.96, 11.85], [3.39, 3.27, 11.85], [7.9, 0.65, 11.85], [-0.0, -0.0, 14.12], [6.77, 1.31, 14.12], [4.53, 2.61, 14.1], [5.66, 1.95, 16.36], [3.4, 3.27, 16.36], [7.92, 0.64, 16.46], [4.54, 0.01, 18.53], [6.81, 1.44, 18.65], [4.55, 2.61, 18.63], [3.42, 5.88, 7.45], [1.14, 7.2, 7.29], [5.69, 4.56, 7.29], [-2.23, 3.92, 9.64], [4.54, 5.22, 9.57], [2.29, 6.53, 9.57], [3.42, 5.88, 11.85], [1.16, 7.19, 11.85], [5.67, 4.57, 11.85], [6.79, 3.92, 14.11], [4.53, 5.23, 14.11], [2.31, 6.53, 14.11], [3.42, 5.89, 16.39], [1.16, 7.19, 16.38], [5.67, 4.57, 16.38], [2.27, 3.91, 18.5], [4.45, 5.15, 18.7], [2.27, 6.41, 18.7], [0.03, 0.03, 33.05], [-2.22, 3.98, 31.61], [0.07, 2.65, 31.6], [6.79, 1.32, 31.61], [0.03, 0.04, 29.88], [-1.46, 2.65, 29.45], [1.54, 2.65, 28.84], [-0.72, 1.34, 27.23], [1.52, 0.03, 27.22], [-0.71, 3.95, 27.22], [1.54, 2.65, 25.57], [0.02, 0.03, 25.09], [-1.47, 2.67, 24.46], [-3.72, 6.58, 22.91], [7.55, 0.03, 22.92], [0.77, 1.33, 22.97], [-1.48, 2.68, 21.22], [1.42, 2.45, 20.65], [4.56, 2.65, 33.05], [2.31, 6.59, 31.61], [4.59, 5.26, 31.6], [2.29, 3.93, 31.61], [4.55, 2.65, 29.88], [3.06, 5.26, 29.45], [-2.95, 5.26, 28.84], [3.8, 3.95, 27.23], [6.05, 2.64, 27.22], [3.82, 6.56, 27.22], [-2.94, 5.26, 25.55], [4.56, 2.65, 25.01], [3.05, 5.25, 24.48], [5.28, 1.35, 22.74], [3.04, 2.65, 22.84], [5.31, 3.97, 22.84], [3.03, 5.22, 21.26], [-3.06, 5.5, 20.53], [0.06, 5.26, 33.05], [2.28, 1.37, 31.61], [4.56, 0.04, 31.6], [-2.2, 6.54, 31.61], [0.06, 5.26, 29.88], [3.03, 0.04, 29.45], [6.03, 0.03, 28.84], [-0.69, 6.56, 27.23], [1.55, 5.25, 27.22], [3.79, 1.34, 27.22], [6.03, 0.05, 25.55], [0.04, 5.28, 25.01], [3.05, 0.04, 24.46], [0.79, 3.96, 22.82], [-1.45, 5.26, 22.76], [0.82, 6.58, 22.84], [3.05, 0.04, 21.22], [6.29, 0.07, 20.53]], "largest_force_eV_per_A": 0.036}, "run_times": ["structure search with the learned potential PET-MAD and D3 (126 atoms): 225 s on 16 vCPUs (AMD EPYC).", "r²SCAN+rVV10 relaxation of a slab in our DFT code, 4 runs (54 to 126 atoms): 45 to 322 s each on 16 vCPUs (AMD EPYC).", "r²SCAN+rVV10 single point of a slab in our DFT code, 4 runs (54 to 126 atoms): 62 to 272 s each on 16 vCPUs (AMD EPYC, Intel Xeon).", "r²SCAN+rVV10 relaxation of a slab in our DFT code (54 atoms): 167 s on 16 vCPUs (Intel Xeon).", "r²SCAN+rVV10 single point of a slab in our DFT code (54 atoms): 349 s on 16 vCPUs (Intel Xeon)."]}